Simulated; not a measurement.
{"formula": "Ca2CoPdO5", "space_group": "Cmc2_1", "property": "band gap", "method": {"name": "HSE06, without phonons or spin–orbit coupling", "program": "dft", "known_error": "In our tests on 44 magnetic insulators of 3d metals, HSE06 missed the measured gap, mostly an edge of absorption, by 0.7 eV on average, and was usually too wide."}, "notes": ["Whether the gap is direct is judged in the zone of the magnetic cell, which is twice as large as the crystal's primitive cell and folds its bands.", "HSE06 can hold up moments and open a false gap in a compound that is really a metal, as many with one d electron or a mixed valence are.", "The remaining notes are on the crystal's structure and ground state.", "r²SCAN+U can choose the wrong magnetic order, or give one to a crystal that really has none."], "caution": "The crystal's structure or ground state is in some doubt; see the notes after the results.", "structure": {"cell": {"a": 3.183, "b": 13.846, "c": 9.478}, "sites": [["Ca", "4a", 0, 0.1113, 0], ["Ca", "4a", 0, 0.1248, 0.4039], ["Co", "4a", 0, 0.4777, 0.2236], ["Pd", "4a", 0, 0.2217, 0.6848], ["O", "4a", 0, 0.079, 0.6523], ["O", "4a", 0, 0.2749, 0.0485], ["O", "4a", 0, 0.2893, 0.32], ["O", "4a", 0, 0.3724, 0.6967], ["O", "4a", 0, 0.4979, 0.4232]], "relaxed_in": "r²SCAN+U (U = 2.3 eV on Co)", "starting_structure": "a calculated one from the Alexandria database"}, "values": {"band_gap_eV": 1.37, "gap_type": "indirect", "least_direct_gap_eV": 1.41, "sizes_of_the_largest_moments_within_atomic_spheres_μB": {"Co": 2.43}}, "ground_state": {"method": "r²SCAN+U", "program": "dft", "energy_above_hull_meV_per_atom": 76, "band_gap_eV": 0.49, "magnetic_order": "antiferromagnetic"}, "notes_on_the_results": {"notes": ["The remaining notes are on the crystal's structure and ground state.", "The crystal's relaxation moved far from the starting structure."]}, "run_times": {"this_property": ["HSE06 single point with band energies (36 atoms, 20 k-points, bands at 14 k-points, spin-polarised): 3.8 min on 16 vCPUs (AMD EPYC)."]}}